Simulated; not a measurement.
{"formula": "NiPaU2S5", "space_group": "Cmc2_1", "property": "orbital make-up of the electronic states", "method": {"name": "r²SCAN, with Löwdin's projections of the states", "program": "our DFT code", "known_error": "In our tests on 61 crystals, our DFT code and VASP agreed within 0.05 eV on a centre and 1 point on a share nine times in ten, but another choice of orbitals often changes a share by 10 to 60% of itself, and typically moves a centre by 0.1 eV, or by 0.3 for an early metal's d and 0.7 for a metal's p."}, "notes": ["Our DFT code projects the states on free atoms' orbitals, made orthogonal by Löwdin's method, and our own script averages over energy, so counts and shares are approximate.", "A shell's centre is the mean energy of the middle 80% of its filled states, over all its element's atoms, and its marks are the means around their 10% and 90% points. Its count includes its share of the bonds, so a formally empty shell has one too.", "Energies are from the Fermi level, and states are counted down to −12 eV, or −17 for Pa 6d, U 6d and S 3p. A shell may have gaps between its marks, so its centre is a mean and needn't be a level. Weight in a distant band can pull a mark far out, and the centre too.", "In reality the 5f states of Pa and U are much changed by spin–orbit coupling and by correlation, which are left out, so their figures are only a rough guide.", "Densities of states are of both spins, and are converged to about 5%, except beside narrow peaks and in dips. Those at the Fermi level are averaged over about 0.1 eV, so beside a steep edge they take in its tail.", "The rest of the states lies in shells that aren't named, such as most elements' outer s, or in no orbital, as between the atoms. Most metals' empty p shells aren't projected on, so their neighbours' counts and shares take in part of that weight.", "The d shells of Pa and U are wide enough to take in part of the neighbours' states, so their weight in the filled states and at the Fermi level can be too high.", "The remaining notes are on the crystal's structure and ground state.", "Few compounds of Pa have been made, so a missing competing phase is likelier than usual.", "A partly filled 5f shell has several states in r²SCAN, and a calculation can end in one that is up to 0.1 eV per atom above the lowest, with another gap and another ranking of the magnetic orders. In our tests, r²SCAN's volumes for metals with moments on uranium, plutonium or americium ran from 6% too small to 15% too large.", "The ground state's moments on protactinium and uranium are the spins alone, without the orbital moments that spin–orbit coupling brings. The real moments on protactinium and uranium, and their order, may be quite different, and in many such metals they vanish.", "DFT can miss strong correlation in the 5f bands of protactinium and uranium, so the real states at the Fermi level may be quite different.", "r²SCAN can give a metal moments that are too large, or that the real one lacks, and can choose the wrong order."], "caution": "The crystal's structure or ground state is in some doubt; see the notes after the results.", "values": {"filled_shells": {"Ni 3d": {"electrons_per_atom": 8.8, "centre_eV": -1.84, "lower_mark_eV": -4.3, "upper_mark_eV": -0.7}, "Pa 6d": {"electrons_per_atom": 2.8, "centre_eV": null, "lower_mark_eV": null, "upper_mark_eV": -0.8}, "Pa 5f": {"electrons_per_atom": 1.8, "centre_eV": -1.49, "lower_mark_eV": -4.4, "upper_mark_eV": -0.2}, "U 6d": {"electrons_per_atom": 2.2, "centre_eV": null, "lower_mark_eV": null, "upper_mark_eV": -1.0}, "U 5f": {"electrons_per_atom": 3.1, "centre_eV": -0.55, "lower_mark_eV": -2.7, "upper_mark_eV": -0.1}, "S 3p": {"electrons_per_atom": 4.4, "centre_eV": -4.36, "lower_mark_eV": -5.9, "upper_mark_eV": -2.6}}, "states_at_the_fermi_level_per_eV_per_atom": 0.28, "mean_states_per_eV_per_atom_in_ranges_from_the_fermi_level": {"−1.5 to 0 eV": 0.95, "−0.3 to 0 eV": 1.19, "0 to 0.3 eV": 0.16, "0 to 1.5 eV": 1.25}, "shares_at_the_fermi_level_percent": {"U 5f": 54, "Ni 3d": 11, "Pa 5f": 11, "U 6d": 9, "S 3p": 7, "Pa 6d": 6, "the rest": 2}, "states_at_the_fermi_level_per_eV_per_atom_of_its_element": {"Ni 3d": 0.28, "Pa 6d": 0.14, "Pa 5f": 0.26, "U 6d": 0.11, "U 5f": 0.68, "S 3p": 0.036}}, "structure": {"cell": {"a": 3.747, "b": 16.479, "c": 12.001}, "sites": [["Ni", "4a", 0, 0.0549, 0], ["Pa", "4a", 0, 0.3232, 0.388], ["U", "4a", 0, 0.3825, 0.7179], ["U", "4a", 0, 0.3917, 0.0635], ["S", "4a", 0, 0.0045, 0.6654], ["S", "4a", 0, 0.1575, 0.3933], ["S", "4a", 0, 0.1832, 0.0548], ["S", "4a", 0, 0.1958, 0.7205], ["S", "4a", 0, 0.4846, 0.4057]], "relaxed_in": "r²SCAN", "starting_structure": "a calculated one from the Alexandria database"}, "ground_state": {"method": "r²SCAN", "program": "our DFT code", "energy_above_hull_meV_per_atom": 40, "magnetic_order": "ferromagnetic", "kind_of_order_is_decided_in_this_method": false}, "notes_on_the_results": {"notes": ["Part of Pa 6d lies far down, among the s bands, which pull its lower mark down to −13.4 eV, and can pull its centre too, which comes out at −4.88 eV, so neither is given as a value.", "Part of U 6d lies far down, among the s bands, which pull its lower mark down to −13.5 eV, and can pull its centre too, which comes out at −5.10 eV, so neither is given as a value.", "Within 1.5 eV of the Fermi level the density of states, per eV and atom and averaged over about 0.1 eV, is highest (2.45) at +1.40 eV. Within 1.5 eV of the Fermi level it is lowest (0.14) at +0.15 eV.", "The remaining notes are on the crystal's structure and ground state.", "The magnetic order is undecided, since the lowest states are too close to rank with confidence.", "Spin–orbit coupling takes the ground state's density of states at the Fermi level from 0.28 to 0.39 per eV per atom."]}, "run_times": {"this_property": ["Our DFT code, r²SCAN single point with density of states (18 atoms, 300 k-points, 1,944-point k-mesh for the density of states, spin-polarised): 18 min on 16 vCPUs (Intel Xeon)."]}}